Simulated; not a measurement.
{"subject": "Diffusion of Si along the Σ3 (112)[1-10] symmetric tilt boundary of Ta (bcc)", "series": ["Solutes and the host's own atoms diffusing along the Σ3 (112)[1-10] symmetric tilt boundary of Ta (bcc), in which the moving element changes", "Diffusion of Si along grain boundaries of Ta (bcc), in which the boundary changes", "Diffusion of Si along the Σ3 (112)[1-10] symmetric tilt boundary of metals, in which the host changes"], "method": "Plane-wave PAW r²SCAN, at a cutoff of 330 eV, with no spin–orbit coupling, zero-point energy, tunnelling or entropy. The periodic cell has 108 sites and one defect, 9.3 Å from its images. Its size is fixed, as are the atoms at its second boundary, 12.2 Å away. The perfect crystal's cell has 128 sites, and meshes that are about as dense. A learned potential proposed the defect's forms and the hops between them, some of several atoms at once, within about 4.5 Å of the boundary. An optimiser of ours then relaxed on r²SCAN's forces the forms that might be lowest, and the forms and saddles of the lowest routes, aiming at 0.03 eV/Å, on 5 k-points and with a Gaussian smearing of 0.25 eV. Those runs had no spin. For some lesser hop it found only a path that stays under the route's top, and no saddle. Hops in which atoms pass from site to site in a ring round the cell were left out. Each relaxed hop was traced from end to end, in steps that move no atom by more than about 1 Å, so a short one may have no points but its ends and its top. No frequencies were calculated. Each energy is a single point on 30 k-points, with a search for lower electronic states, extrapolated from a smearing of 0.15 eV. There the program solves a few k-points and interpolates to the rest, and the search's trials take a coarser mesh. The other methods are such single points on r²SCAN's deciding structures, on 30 k-points, scaled to their own volume of Ta: PBEsol (300 eV, lengths × 0.9924) and RPBE (300 eV, lengths × 1.0104). Lengths, charges and moments are r²SCAN's. A route is a chain of hops that carries Si on without end, at least partly along the named direction, and its migration barrier is its highest point over that defect's lowest form. A guest and its vacancy or extra atom travel together, within about half the cell's width, so routes on which they part are left out. Each activation energy counts from the lowest state in its own cell, so where the boundary binds the mover it can have a higher one than the crystal and still carry more. An activation energy adds the cost of forming that defect from the lowest state of Si in the same cell, with the host's atoms taken from or given to the perfect crystal.", "known_errors": "In random cases without a gap, a second search, twice as hard and on another potential, changed the easiest direction's value by 0.03 eV on average (2% of the mean value), and by over 0.1 eV in 4 of 32, and the other direction's by 0.02 eV on average (1% of the mean value), and by over 0.1 eV in 3 of 32. In tests, mostly of metals' grain boundaries, a new search in a cell of about twice the area changed the easiest direction's value by 0.15 eV on average (8% of the mean value), and by over 0.1 eV in 7 of 12, and the other direction's by 0.13 eV on average (6% of the mean value), and by over 0.1 eV in 3 of 11. One ordered boundary or interface at 0 K isn't a real one, which is more disordered and has many routes.", "lab_check": "This sort missed its lab check, of activation energies in metals. Differences between guests in one metal were off by 0.41 eV, or 148% of their measured size. Differences between metals' self-diffusion were off by 0.50 eV, or 54% of their measured size. Most guests' measurements are of the triple product, which includes segregation, and were compared with the route's top over the guest in the perfect crystal. The median of three of our higher-energy boundaries stood for a polycrystal. Each was taken in its easiest direction, though a real polycrystal needs the harder ones too.", "clean_boundary": {"method": "r²SCAN", "crystal": "bcc", "sigma": 3, "disorientation_deg": 60.0, "energy_J_m2": 0.256, "excess_volume_A": 0.04, "work_of_separation_J_m2": 5.55, "roomiest_hole_radius_A": 1.9, "roomiest_hole_radius_in_the_bulk_A": 1.85, "repeat_in_coincidence_cells": 1, "found_by": "A search of 3,547 trials on interatomic potentials, ranked by the learned PET-MAD, varied the grains' slide, the boundary's number of atoms and its repeat, at the crystal's composition. r²SCAN relaxed the lowest candidates, and this is the lowest of those that ended soundly, or the simplest that ties with it."}, "doubts": ["Some of these results are doubtful; see the notes after them."], "in_the_perfect_crystal": [{"defect": "Si on a site", "searched": {"PET-MAD": {"starts": 5, "forms": 1}, "r²SCAN": {"forms": 1}}, "forms": [{"form": "A", "Si": {"neighbours_A": {"Ta": [2.84, 2.84, 2.84, 2.84, 2.84, 2.84, 2.84, 2.84, 3.3, 3.3, 3.3, 3.3, 3.3, 3.3]}, "next_atom_beyond_those_A": 4.66, "Voronoi_volume_A3": 17.7, "from_the_nearest_Ta_site_A": 0.0, "Bader_charge_e": -1.13}, "over_the_lowest_form_eV": {"r²SCAN": 0.0}}], "lowest_form_over_the_lowest_state_of_Si_here_eV": {"r²SCAN": 0.0, "PBEsol": 0.0, "RPBE": 0.0}}, {"defect": "Si in place of Ta, with one Ta vacancy", "searched": {"PET-MAD": {"starts": 25, "forms": 5, "paths": 9}, "r²SCAN": {"forms": 2, "paths": 2}}, "forms": [{"form": "A", "Si": {"neighbours_A": {"Ta": [2.78, 2.78, 2.78, 2.78, 2.85, 2.85, 2.85, 2.85, 3.12, 3.26, 3.26, 3.26, 3.26]}, "next_atom_beyond_those_A": 4.56, "Voronoi_volume_A3": 17.3, "from_the_nearest_Ta_site_A": 0.14, "Bader_charge_e": -1.24}, "emptiest_Ta_site_before_it_was_emptied": {"neighbours_A": {"Ta": [2.86, 2.86, 2.86, 2.86, 2.86, 2.86, 2.86, 2.86, 3.3, 3.3, 3.3, 3.3, 3.3, 3.3]}, "next_atom_beyond_those_A": 4.67, "Voronoi_volume_A3": 18.0}, "nearest_atom_to_that_site_now_A": 2.66, "Si_to_that_A": 3.44, "over_the_lowest_form_eV": {"r²SCAN": 0.0}}, {"form": "B", "Si": {"neighbours_A": {"Ta": [2.82, 2.82, 2.82, 2.84, 2.84, 2.85, 2.89, 3.15, 3.15, 3.15, 3.33, 3.33, 3.33]}, "next_atom_beyond_those_A": 4.54, "Voronoi_volume_A3": 18.8, "from_the_nearest_Ta_site_A": 0.05, "Bader_charge_e": -1.1}, "emptiest_Ta_site_before_it_was_emptied": {"neighbours_A": {"Ta": [2.86, 2.86, 2.86, 2.86, 2.86, 2.86, 2.86, 2.86, 3.3, 3.3, 3.3, 3.3, 3.3, 3.3]}, "next_atom_beyond_those_A": 4.67, "Voronoi_volume_A3": 18.0}, "nearest_atom_to_that_site_now_A": 2.65, "Si_to_that_A": 2.82, "over_the_lowest_form_eV": {"r²SCAN": 0.31}}], "lowest_form_over_the_lowest_state_of_Si_here_eV": {"r²SCAN": 2.53, "PBEsol": 2.57, "RPBE": 2.34}, "main_hops": [{"hop": 1, "between_forms": ["B", "B"], "atoms_that_move_A": [["Si", 2.77]], "Si_at_the_top": {"neighbours_A": {"Ta": [2.72, 2.72, 2.72, 2.72, 2.72, 2.72]}, "next_atom_beyond_those_A": 3.46, "Voronoi_volume_A3": 20.4, "Bader_charge_e": -0.94}, "top_over_its_two_ends_eV": {"r²SCAN": [0.52, 0.52]}, "top_over_the_lowest_form_eV": {"r²SCAN": 0.83}}, {"hop": 2, "between_forms": ["A", "B"], "atoms_that_move_A": [["Ta", 2.45]], "Ta_at_the_top": {"neighbours_A": {"Ta": [2.73, 2.73, 2.8, 2.8, 2.87, 3.29, 3.44, 3.44, 3.46, 3.46, 3.49], "Si": [2.78]}, "next_atom_beyond_those_A": 4.11, "Voronoi_volume_A3": 21.0, "Bader_charge_e": 0.1}, "top_over_its_two_ends_eV": {"r²SCAN": [0.92, 0.61]}, "top_over_the_lowest_form_eV": {"r²SCAN": 0.92}}], "lowest_route_in_any_direction": {"hops_in_a_repeat": 5, "repeat_A": 2.86, "highest_hop": 2, "migration_barrier_eV": {"r²SCAN": 0.92, "PBEsol": 0.83, "RPBE": 0.82}}}, {"defect": "Si as an interstitial, or on a site beside an interstitial Ta atom", "searched": {"PET-MAD": {"starts": 67, "forms": 7, "paths": 379}, "r²SCAN": {"forms": 2, "paths": 8, "further_tops_looked_at": 19}}, "forms": [{"form": "A", "Si": {"neighbours_A": {"Ta": [2.31, 2.31, 2.46, 2.46, 2.47, 2.47]}, "next_atom_beyond_those_A": 3.69, "Voronoi_volume_A3": 14.0, "from_the_nearest_Ta_site_A": 1.65, "Bader_charge_e": -1.27}, "over_the_lowest_form_eV": {"r²SCAN": 0.0}}, {"form": "B", "Si": {"neighbours_A": {"Ta": [2.3, 2.3, 2.73, 2.73, 2.73, 2.74, 2.74, 2.75]}, "next_atom_beyond_those_A": 3.67, "Voronoi_volume_A3": 15.0, "from_the_nearest_Ta_site_A": 1.4, "Bader_charge_e": -1.0}, "host_atoms_well_off_their_sites": 1, "over_the_lowest_form_eV": {"r²SCAN": 0.13}}], "lowest_form_over_the_lowest_state_of_Si_here_eV": {"r²SCAN": 2.8, "PBEsol": 3.06, "RPBE": 2.65}, "main_hops": [{"hop": 1, "between_forms": ["A", "B"], "atoms_that_move_A": [["Si", 1.43]], "Si_at_the_top": {"neighbours_A": {"Ta": [2.3, 2.37, 2.45, 2.52, 2.52, 2.77]}, "next_atom_beyond_those_A": 3.13, "Voronoi_volume_A3": 14.7, "Bader_charge_e": -1.09}, "top_over_its_two_ends_eV": {"r²SCAN": [0.49, 0.35]}, "top_over_the_lowest_form_eV": {"r²SCAN": 0.49}}], "lowest_route_in_any_direction": {"hops_in_a_repeat": 4, "repeat_A": 3.31, "highest_hop": 1, "migration_barrier_eV": {"r²SCAN": 0.49, "PBEsol": 0.44, "RPBE": 0.49}}}], "at_the_boundary": [{"defect": "Si on a site", "searched": {"PET-MAD": {"starts": 15, "forms": 3}, "r²SCAN": {"forms": 3}}, "forms": [{"form": "A", "Si": {"height_A": 2.26, "neighbours_A": {"Ta": [2.74, 2.78, 2.78, 2.78, 2.79, 2.83, 2.92, 2.92, 3.03, 3.26, 3.26, 3.4, 3.41]}, "next_atom_beyond_those_A": 4.01, "Voronoi_volume_A3": 17.4, "from_the_nearest_Ta_site_A": 0.25, "Bader_charge_e": -1.17}, "over_the_lowest_form_eV": {"r²SCAN": 0.0}}, {"form": "B", "Si": {"height_A": 0.8, "neighbours_A": {"Ta": [2.77, 2.78, 2.8, 2.8, 2.8, 2.83, 3.01, 3.02, 3.12, 3.13, 3.13, 3.32, 3.34]}, "next_atom_beyond_those_A": 3.87, "Voronoi_volume_A3": 17.6, "from_the_nearest_Ta_site_A": 0.14, "Bader_charge_e": -1.11}, "over_the_lowest_form_eV": {"r²SCAN": 0.01}}], "lowest_form_over_the_lowest_state_of_Si_here_eV": {"r²SCAN": 0.0, "PBEsol": 0.0, "RPBE": 0.0}}, {"defect": "Si in place of Ta, with one Ta vacancy", "searched": {"PET-MAD": {"starts": 92, "forms": 95, "paths": 1457}, "r²SCAN": {"forms": 32, "paths": 19, "further_tops_looked_at": 66}}, "forms": [{"form": "A", "Si": {"height_A": 1.96, "neighbours_A": {"Ta": [2.69, 2.73, 2.73, 2.8, 2.85, 2.85, 2.94, 2.94, 3.04, 3.11, 3.18]}, "next_atom_beyond_those_A": 3.69, "Voronoi_volume_A3": 17.6, "from_the_nearest_Ta_site_A": 0.77, "Bader_charge_e": -1.29}, "emptiest_Ta_site_before_it_was_emptied": {"height_A": 2.08, "neighbours_A": {"Ta": [2.81, 2.83, 2.84, 2.84, 2.86, 2.86, 2.86, 2.86, 3.28, 3.29, 3.29, 3.38, 3.38, 3.58]}, "next_atom_beyond_those_A": 4.4, "Voronoi_volume_A3": 18.0}, "nearest_atom_to_that_site_now_A": 1.54, "Si_to_that_A": 5.12, "host_atoms_well_off_their_sites": 5, "over_the_lowest_form_eV": {"r²SCAN": 0.0}}, {"form": "B", "Si": {"height_A": 2.12, "neighbours_A": {"Ta": [2.69, 2.73, 2.73, 2.81, 2.85, 2.85, 2.94, 2.94, 3.06, 3.11, 3.18]}, "next_atom_beyond_those_A": 3.69, "Voronoi_volume_A3": 17.6, "from_the_nearest_Ta_site_A": 0.63, "Bader_charge_e": -1.29}, "emptiest_Ta_site_before_it_was_emptied": {"height_A": 2.08, "neighbours_A": {"Ta": [2.81, 2.83, 2.84, 2.84, 2.86, 2.86, 2.86, 2.86, 3.28, 3.29, 3.29, 3.38, 3.38, 3.58]}, "next_atom_beyond_those_A": 4.4, "Voronoi_volume_A3": 18.0}, "nearest_atom_to_that_site_now_A": 1.95, "Si_to_that_A": 5.09, "host_atoms_well_off_their_sites": 2, "over_the_lowest_form_eV": {"r²SCAN": 0.02}}, {"form": "C", "Si": {"height_A": 1.89, "neighbours_A": {"Ta": [2.72, 2.74, 2.77, 2.78, 2.81, 2.81, 2.89, 2.98, 3.0, 3.07, 3.23, 3.32]}, "next_atom_beyond_those_A": 3.97, "Voronoi_volume_A3": 17.1, "from_the_nearest_Ta_site_A": 0.91, "Bader_charge_e": -1.26}, "emptiest_Ta_site_before_it_was_emptied": {"height_A": 0.67, "neighbours_A": {"Ta": [2.81, 2.86, 2.86, 2.86, 2.86, 2.91, 3.05, 3.05, 3.05, 3.05, 3.26, 3.38, 3.38, 3.58]}, "next_atom_beyond_those_A": 4.4, "Voronoi_volume_A3": 18.4}, "nearest_atom_to_that_site_now_A": 1.98, "Si_to_that_A": 3.93, "host_atoms_well_off_their_sites": 5, "over_the_lowest_form_eV": {"r²SCAN": 0.54}}, {"form": "D", "Si": {"height_A": 1.9, "neighbours_A": {"Ta": [2.78, 2.78, 2.78, 2.79, 2.88, 2.88, 2.93, 2.94, 3.22, 3.22, 3.41, 3.42]}, "next_atom_beyond_those_A": 3.97, "Voronoi_volume_A3": 19.1, "from_the_nearest_Ta_site_A": 1.17, "Bader_charge_e": -1.11}, "emptiest_Ta_site_before_it_was_emptied": {"height_A": 2.08, "neighbours_A": {"Ta": [2.81, 2.83, 2.84, 2.84, 2.86, 2.86, 2.86, 2.86, 3.28, 3.29, 3.29, 3.38, 3.38, 3.58]}, "next_atom_beyond_those_A": 4.4, "Voronoi_volume_A3": 18.0}, "nearest_atom_to_that_site_now_A": 1.49, "Si_to_that_A": 4.98, "host_atoms_well_off_their_sites": 4, "over_the_lowest_form_eV": {"r²SCAN": 0.55}}, {"form": "E", "Si": {"height_A": 1.88, "neighbours_A": {"Ta": [2.72, 2.82, 2.82, 2.83, 2.84, 2.84, 2.99, 3.01, 3.02, 3.28, 3.46]}, "next_atom_beyond_those_A": 3.66, "Voronoi_volume_A3": 19.2, "from_the_nearest_Ta_site_A": 1.31, "Bader_charge_e": -1.09}, "emptiest_Ta_site_before_it_was_emptied": {"height_A": 2.08, "neighbours_A": {"Ta": [2.81, 2.83, 2.84, 2.84, 2.86, 2.86, 2.86, 2.86, 3.28, 3.29, 3.29, 3.38, 3.38, 3.58]}, "next_atom_beyond_those_A": 4.4, "Voronoi_volume_A3": 18.0}, "nearest_atom_to_that_site_now_A": 1.44, "Si_to_that_A": 4.43, "host_atoms_well_off_their_sites": 4, "over_the_lowest_form_eV": {"r²SCAN": 0.59}}, {"form": "F", "Si": {"height_A": 1.78, "neighbours_A": {"Ta": [2.68, 2.77, 2.77, 2.8, 2.82, 2.82, 2.86, 2.87, 3.08, 3.09, 3.13]}, "next_atom_beyond_those_A": 3.62, "Voronoi_volume_A3": 17.1, "from_the_nearest_Ta_site_A": 1.32, "Bader_charge_e": -1.27}, "emptiest_Ta_site_before_it_was_emptied": {"height_A": 3.39, "neighbours_A": {"Ta": [2.84, 2.84, 2.86, 2.86, 2.86, 2.87, 2.87, 2.91, 3.26, 3.29, 3.29, 3.3, 3.3, 3.32]}, "next_atom_beyond_those_A": 4.66, "Voronoi_volume_A3": 18.0}, "nearest_atom_to_that_site_now_A": 2.35, "Si_to_that_A": 3.8, "host_atoms_well_off_their_sites": 5, "over_the_lowest_form_eV": {"r²SCAN": 0.59}}, {"form": "G", "Si": {"height_A": 2.29, "neighbours_A": {"Ta": [2.68, 2.77, 2.77, 2.8, 2.82, 2.83, 2.86, 2.87, 3.07, 3.09, 3.14]}, "next_atom_beyond_those_A": 3.61, "Voronoi_volume_A3": 17.1, "from_the_nearest_Ta_site_A": 0.23, "Bader_charge_e": -1.27}, "emptiest_Ta_site_before_it_was_emptied": {"height_A": 0.67, "neighbours_A": {"Ta": [2.81, 2.86, 2.86, 2.86, 2.86, 2.91, 3.05, 3.05, 3.05, 3.05, 3.26, 3.38, 3.38, 3.58]}, "next_atom_beyond_those_A": 4.4, "Voronoi_volume_A3": 18.4}, "nearest_atom_to_that_site_now_A": 2.47, "Si_to_that_A": 3.55, "over_the_lowest_form_eV": {"r²SCAN": 0.6}}, {"form": "H", "Si": {"height_A": 2.73, "neighbours_A": {"Ta": [2.72, 2.73, 2.75, 2.76, 2.76, 2.77, 2.78, 2.8, 2.93, 2.96, 3.06, 3.06]}, "next_atom_beyond_those_A": 4.38, "Voronoi_volume_A3": 15.9, "from_the_nearest_Ta_site_A": 1.39, "Bader_charge_e": -1.12}, "emptiest_Ta_site_before_it_was_emptied": {"height_A": 2.08, "neighbours_A": {"Ta": [2.81, 2.83, 2.84, 2.84, 2.86, 2.86, 2.86, 2.86, 3.28, 3.29, 3.29, 3.38, 3.38, 3.58]}, "next_atom_beyond_those_A": 4.4, "Voronoi_volume_A3": 18.0}, "nearest_atom_to_that_site_now_A": 1.47, "Si_to_that_A": 1.47, "host_atoms_well_off_their_sites": 3, "over_the_lowest_form_eV": {"r²SCAN": 0.62}}, {"form": "I", "Si": {"height_A": 3.4, "neighbours_A": {"Ta": [2.78, 2.79, 2.79, 2.8, 2.82, 2.82, 2.94, 2.97, 3.02, 3.14, 3.17, 3.28, 3.36]}, "next_atom_beyond_those_A": 4.49, "Voronoi_volume_A3": 17.4, "from_the_nearest_Ta_site_A": 0.12, "Bader_charge_e": -1.13}, "emptiest_Ta_site_before_it_was_emptied": {"height_A": 2.08, "neighbours_A": {"Ta": [2.81, 2.83, 2.84, 2.84, 2.86, 2.86, 2.86, 2.86, 3.28, 3.29, 3.29, 3.38, 3.38, 3.58]}, "next_atom_beyond_those_A": 4.4, "Voronoi_volume_A3": 18.0}, "nearest_atom_to_that_site_now_A": 1.58, "Si_to_that_A": 3.4, "host_atoms_well_off_their_sites": 2, "over_the_lowest_form_eV": {"r²SCAN": 0.75}}, {"form": "J", "Si": {"height_A": 2.31, "neighbours_A": {"Ta": [2.69, 2.79, 2.81, 2.81, 2.83, 2.83, 2.87, 2.91, 2.91, 3.07]}, "next_atom_beyond_those_A": 3.55, "Voronoi_volume_A3": 17.8, "from_the_nearest_Ta_site_A": 0.87, "Bader_charge_e": -1.14}, "emptiest_Ta_site_before_it_was_emptied": {"height_A": 3.39, "neighbours_A": {"Ta": [2.84, 2.84, 2.86, 2.86, 2.86, 2.87, 2.87, 2.91, 3.26, 3.29, 3.29, 3.3, 3.3, 3.32]}, "next_atom_beyond_those_A": 4.66, "Voronoi_volume_A3": 18.0}, "nearest_atom_to_that_site_now_A": 1.69, "Si_to_that_A": 2.18, "host_atoms_well_off_their_sites": 4, "over_the_lowest_form_eV": {"r²SCAN": 1.04}}], "lowest_form_over_the_lowest_state_of_Si_here_eV": {"r²SCAN": 2.14, "PBEsol": 2.32, "RPBE": 1.98}, "main_hops": [{"hop": 1, "between_forms": ["E", "D"], "atoms_that_move_A": [["Si", 2.45]], "Si_at_the_top": {"height_A": 2.11, "neighbours_A": {"Ta": [2.73, 2.74, 2.75, 2.76, 2.76, 2.79]}, "next_atom_beyond_those_A": 3.09, "Voronoi_volume_A3": 20.4, "Bader_charge_e": -0.98}, "top_over_its_two_ends_eV": {"r²SCAN": [0.23, 0.27]}, "top_over_the_lowest_form_eV": {"r²SCAN": 0.82}}, {"hop": 2, "between_forms": ["H", "I"], "atoms_that_move_A": [["Ta", 1.6], ["Si", 1.3], ["Ta", 0.87]], "Si_at_the_top": {"height_A": 2.96, "neighbours_A": {"Ta": [2.68, 2.74, 2.76, 2.77, 2.77, 2.79, 2.8, 2.82, 2.86, 2.88]}, "next_atom_beyond_those_A": 3.77, "Voronoi_volume_A3": 16.8, "Bader_charge_e": -1.19}, "top_over_its_two_ends_eV": {"r²SCAN": [0.24, 0.11]}, "top_over_the_lowest_form_eV": {"r²SCAN": 0.87}}, {"hop": 3, "between_forms": ["G", "C"], "atoms_that_move_A": [["Ta", 1.87], ["Si", 0.89], ["Ta", 0.85], ["Ta", 0.84], ["Ta", 0.81], ["Ta", 0.81], ["Ta", 0.8]], "Si_at_the_top": {"height_A": 1.98, "neighbours_A": {"Ta": [2.73, 2.74, 2.76, 2.77, 2.8, 2.91, 2.93, 2.93, 2.97, 3.08, 3.08]}, "next_atom_beyond_those_A": 3.44, "Voronoi_volume_A3": 17.2, "Bader_charge_e": -1.21}, "top_over_its_two_ends_eV": {"r²SCAN": [0.56, 0.61]}, "top_over_the_lowest_form_eV": {"r²SCAN": 1.15}}, {"hop": 4, "between_forms": ["J", "F"], "atoms_that_move_A": [["Ta", 1.87], ["Si", 0.92], ["Ta", 0.84]], "Si_at_the_top": {"height_A": 2.12, "neighbours_A": {"Ta": [2.74, 2.76, 2.78, 2.81, 2.83, 2.88, 2.9, 2.95, 2.96, 3.18, 3.23, 3.31]}, "next_atom_beyond_those_A": 3.71, "Voronoi_volume_A3": 17.6, "Bader_charge_e": -1.14}, "top_over_its_two_ends_eV": {"r²SCAN": [0.13, 0.58]}, "top_over_the_lowest_form_eV": {"r²SCAN": 1.17}}], "lowest_route_along_[1-10]": {"highest_hop": 4, "migration_barrier_eV": {"r²SCAN": 1.17, "PBEsol": 1.03, "RPBE": 1.07}}, "lowest_route_along_[11-1]": {"highest_hop": 3, "migration_barrier_eV": {"r²SCAN": 1.15, "PBEsol": 0.99, "RPBE": 1.04}}}, {"defect": "Si as an interstitial, or on a site beside an interstitial Ta atom", "searched": {"PET-MAD": {"starts": 119, "forms": 32, "paths": 671}, "r²SCAN": {"forms": 10, "paths": 8, "further_tops_looked_at": 13}}, "forms": [{"form": "A", "Si": {"height_A": 4.61, "neighbours_A": {"Ta": [2.31, 2.36, 2.4, 2.47, 2.5, 2.5]}, "next_atom_beyond_those_A": 3.2, "Voronoi_volume_A3": 13.9, "from_the_nearest_Ta_site_A": 1.33, "Bader_charge_e": -1.33}, "Ta_atom_farthest_off_a_site": {"height_A": 1.88, "neighbours_A": {"Ta": [2.78, 2.8, 2.84, 2.84, 2.85, 2.89, 2.89, 2.91]}, "next_atom_beyond_those_A": 3.26, "Voronoi_volume_A3": 18.2, "from_the_nearest_Ta_site_A": 1.39}, "Si_to_that_A": 3.63, "host_atoms_well_off_their_sites": 7, "over_the_lowest_form_eV": {"r²SCAN": 0.0}}, {"form": "B", "Si": {"height_A": 0.6, "neighbours_A": {"Ta": [2.31, 2.36, 2.41, 2.47, 2.5, 2.5]}, "next_atom_beyond_those_A": 3.19, "Voronoi_volume_A3": 14.0, "from_the_nearest_Ta_site_A": 1.58, "Bader_charge_e": -1.34}, "over_the_lowest_form_eV": {"r²SCAN": 0.06}}, {"form": "C", "Si": {"height_A": 3.64, "neighbours_A": {"Ta": [2.33, 2.37, 2.44, 2.46, 2.52, 2.77, 2.8, 2.86]}, "next_atom_beyond_those_A": 3.63, "Voronoi_volume_A3": 13.8, "from_the_nearest_Ta_site_A": 1.61, "Bader_charge_e": -1.29}, "host_atoms_well_off_their_sites": 6, "over_the_lowest_form_eV": {"r²SCAN": 0.25}}, {"form": "D", "Si": {"height_A": 0.9, "neighbours_A": {"Ta": [2.36, 2.37, 2.37, 2.39, 2.61, 2.72, 2.82, 2.91]}, "next_atom_beyond_those_A": 3.56, "Voronoi_volume_A3": 13.7, "from_the_nearest_Ta_site_A": 1.86, "Bader_charge_e": -1.33}, "over_the_lowest_form_eV": {"r²SCAN": 0.33}}, {"form": "E", "Si": {"height_A": 3.71, "neighbours_A": {"Ta": [2.3, 2.32, 2.58, 2.58, 2.68, 2.91, 2.92, 2.92, 3.0]}, "next_atom_beyond_those_A": 3.68, "Voronoi_volume_A3": 14.9, "from_the_nearest_Ta_site_A": 0.97, "Bader_charge_e": -1.0}, "Ta_atom_farthest_off_a_site": {"height_A": 3.26, "neighbours_A": {"Si": [2.3], "Ta": [2.48, 2.73, 2.82, 2.83, 2.9, 3.0, 3.0, 3.03, 3.03]}, "next_atom_beyond_those_A": 3.62, "Voronoi_volume_A3": 16.2, "from_the_nearest_Ta_site_A": 1.35}, "Si_to_that_A": 2.3, "host_atoms_well_off_their_sites": 8, "over_the_lowest_form_eV": {"r²SCAN": 0.36}}, {"form": "F", "Si": {"height_A": 0.28, "neighbours_A": {"Ta": [2.31, 2.33]}, "next_atom_beyond_those_A": 2.57, "Voronoi_volume_A3": 14.8, "from_the_nearest_Ta_site_A": 1.41, "Bader_charge_e": -1.02}, "host_atoms_well_off_their_sites": 1, "over_the_lowest_form_eV": {"r²SCAN": 0.39}}], "lowest_form_over_the_lowest_state_of_Si_here_eV": {"r²SCAN": 2.16, "PBEsol": 2.43, "RPBE": 2.06}, "main_hops": [{"hop": 1, "between_forms": ["E", "C"], "atoms_that_move_A": [["Si", 2.04], ["Ta", 1.15]], "Si_at_the_top": {"height_A": 3.31, "neighbours_A": {"Ta": [2.33, 2.44, 2.46, 2.52, 2.61, 2.74, 2.82, 2.91]}, "next_atom_beyond_those_A": 3.47, "Voronoi_volume_A3": 14.6, "Bader_charge_e": -1.28}, "top_over_its_two_ends_eV": {"r²SCAN": [0.53, 0.64]}, "top_over_the_lowest_form_eV": {"r²SCAN": 0.89}}, {"hop": 2, "between_forms": ["D", "F"], "atoms_that_move_A": [["Si", 3.13], ["Ta", 0.96]], "Si_at_the_top": {"height_A": 0.71, "neighbours_A": {"Ta": [2.33, 2.44, 2.47, 2.51, 2.6, 2.76, 2.82, 2.88]}, "next_atom_beyond_those_A": 3.5, "Voronoi_volume_A3": 14.6, "Bader_charge_e": -1.29}, "top_over_its_two_ends_eV": {"r²SCAN": [0.58, 0.52]}, "top_over_the_lowest_form_eV": {"r²SCAN": 0.91}}], "lowest_route_along_[1-10]": {"highest_hop": 1, "migration_barrier_eV": {"r²SCAN": 0.89, "PBEsol": 0.77, "RPBE": 0.84}}, "lowest_route_along_[11-1]": {"hops_in_a_repeat": 6, "repeat_A": {"[1-10]": 4.67, "[11-1]": 2.86}, "highest_hop": 2, "migration_barrier_eV": {"r²SCAN": 0.91, "PBEsol": 0.8, "RPBE": 0.86}}}], "result": {"in the perfect crystal": {"carried_in_r²SCAN_by": "Si as an interstitial, or on a site beside an interstitial Ta atom", "activation_energy_eV": {"r²SCAN": 3.29, "PBEsol": 3.4, "RPBE": 3.13}}, "along [1-10]": {"carried_in_r²SCAN_by": "Si as an interstitial, or on a site beside an interstitial Ta atom", "activation_energy_eV": {"r²SCAN": 3.06, "PBEsol": 3.2, "RPBE": 2.9}}, "along [11-1]": {"carried_in_r²SCAN_by": "Si as an interstitial, or on a site beside an interstitial Ta atom", "activation_energy_eV": {"r²SCAN": 3.07, "PBEsol": 3.22, "RPBE": 2.92}}, "segregation_energy_eV_negative_if_bound": {"r²SCAN": -0.22, "PBEsol": -0.22, "RPBE": -0.22}, "easiest_top_over_the_lowest_state_in_the_perfect_crystal_eV": {"r²SCAN": 2.83, "PBEsol": 2.98, "RPBE": 2.68}, "easiest_direction_less_the_perfect_crystal_eV": {"r²SCAN": -0.23, "PBEsol": -0.2, "RPBE": -0.23}, "agreement": "The methods agree on the sign. In r²SCAN, PBEsol and RPBE the activation energy is lower along the boundary. They span 0.03 eV, or 13% of the largest.", "with_the_segregation_energy_counted": {"about": "That difference plus the segregation energy is the change in the activation energy of the flux of Si, while it's dilute and in equilibrium with the perfect crystal. A strongly bound one soon fills its sites, and then gains less.", "easiest_direction_less_the_perfect_crystal_eV": {"r²SCAN": -0.45, "PBEsol": -0.42, "RPBE": -0.45}, "agreement": "The methods agree on the sign. In r²SCAN, PBEsol and RPBE that flux has a lower activation energy along the boundary. They span 0.03 eV, or 7% of the largest."}, "log10_rates": {"about": "The common logarithm of (kT/h) exp(−E/kT), per second, with that activation energy as E. The prefactor is assumed, and entropies and correlation are left out, so it may be off by a few powers of ten.", "at_100_C": {"easiest direction": {"r²SCAN": -28.4, "PBEsol": -30.3, "RPBE": -26.3, "spread": 4.0}, "perfect crystal": {"r²SCAN": -31.5, "PBEsol": -33.0, "RPBE": -29.4, "spread": 3.6}}, "at_400_C": {"easiest direction": {"r²SCAN": -9.8, "PBEsol": -10.8, "RPBE": -8.6, "spread": 2.2}, "perfect crystal": {"r²SCAN": -11.5, "PBEsol": -12.3, "RPBE": -10.3, "spread": 2.0}}}}, "structures": {"of": "Si as an interstitial, or on a site beside an interstitial Ta atom, at the boundary, relaxed in r²SCAN", "cell_A": [[9.3474, 0.0, 0.0], [4.6737, 8.5862, 0.0], [0.0, 0.0, 24.359]], "boundary_at_z_A": 12.18, "symbols": "Ta Ta Ta Ta Ta Ta Ta Ta Ta Ta Ta Ta Ta Ta Ta Ta Ta Ta Ta Ta Ta Ta Ta Ta Ta Ta Ta Ta Ta Ta Ta Ta Ta Ta Ta Ta Ta Ta Ta Ta Ta Ta Ta Ta Ta Ta Ta Ta Ta Ta Ta Ta Ta Ta Ta Ta Ta Ta Ta Ta Ta Ta Ta Ta Ta Ta Ta Ta Ta Ta Ta Ta Ta Ta Ta Ta Ta Ta Ta Ta Ta Ta Ta Ta Ta Ta Ta Ta Ta Ta Ta Ta Ta Ta Ta Ta Ta Ta Ta Ta Ta Ta Ta Ta Ta Ta Ta Ta Si", "lowest_form_A": [[1.17, 1.59, 0.67], [3.5, 0.16, 23.69], [5.84, 1.59, 0.67], [8.18, 0.16, 23.69], [5.84, 4.45, 0.67], [8.18, 3.02, 23.69], [5.84, 7.32, 0.67], [8.18, 5.88, 23.69], [10.52, 4.45, 0.67], [12.85, 3.02, 23.69], [10.52, 7.32, 0.67], [12.85, 5.88, 23.69], [3.53, 0.76, 2.06], [1.17, 2.67, 3.31], [3.53, 1.72, 4.7], [1.17, 0.63, 5.77], [3.59, 2.78, 7.48], [3.55, 2.07, 10.3], [1.17, 0.9, 9.5], [1.17, 3.05, 11.6], [3.54, 1.14, 12.98], [1.17, 2.11, 14.3], [3.52, 0.19, 15.66], [1.17, 1.16, 16.98], [3.5, 2.11, 18.33], [1.16, 0.22, 19.66], [3.5, 1.19, 21.0], [1.16, 2.14, 22.3], [8.16, 0.76, 2.06], [5.84, 2.66, 3.38], [8.16, 1.72, 4.71], [5.84, 0.74, 6.08], [8.1, 2.78, 7.48], [5.84, 1.22, 8.84], [8.14, 2.07, 10.3], [5.85, 3.01, 11.61], [8.15, 1.14, 12.98], [5.84, 2.08, 14.31], [8.17, 0.19, 15.66], [5.84, 1.15, 16.99], [8.18, 2.11, 18.33], [5.84, 0.21, 19.67], [8.17, 1.19, 21.0], [5.84, 2.15, 22.3], [8.17, 3.62, 2.05], [5.84, 5.52, 3.38], [8.14, 4.59, 4.71], [5.84, 3.61, 6.05], [8.19, 5.62, 7.49], [5.84, 4.05, 8.86], [8.17, 4.92, 10.26], [5.85, 5.82, 11.6], [8.19, 3.99, 12.94], [5.84, 4.93, 14.29], [8.18, 3.05, 15.64], [5.84, 4.01, 16.97], [8.18, 4.97, 18.31], [5.84, 3.08, 19.66], [8.17, 4.05, 21.0], [5.84, 5.01, 22.3], [8.19, 6.48, 2.07], [5.84, 8.36, 3.28], [8.17, 7.44, 4.75], [5.84, 6.42, 6.08], [8.11, 8.48, 7.5], [5.84, 6.8, 8.9], [8.19, 7.77, 10.29], [5.84, 8.64, 11.87], [8.21, 6.84, 12.95], [5.84, 7.79, 14.37], [8.18, 5.91, 15.63], [5.84, 6.87, 16.99], [8.18, 7.83, 18.32], [5.84, 5.94, 19.66], [8.18, 6.92, 21.0], [5.84, 7.87, 22.3], [12.86, 3.62, 2.05], [10.52, 5.57, 3.38], [12.9, 4.59, 4.71], [10.52, 3.82, 5.83], [12.84, 5.62, 7.49], [10.52, 4.24, 8.9], [12.86, 4.92, 10.26], [10.52, 5.91, 11.56], [12.85, 3.99, 12.94], [10.52, 4.96, 14.27], [12.86, 3.05, 15.64], [10.52, 4.01, 16.96], [12.85, 4.97, 18.31], [10.51, 3.08, 19.66], [12.85, 4.05, 21.0], [10.51, 5.01, 22.3], [12.85, 6.49, 2.07], [10.51, 8.4, 3.39], [12.86, 7.44, 4.74], [10.52, 6.56, 6.08], [12.92, 8.48, 7.5], [10.52, 7.03, 8.83], [12.85, 7.78, 10.29], [10.52, 8.75, 11.61], [12.83, 6.84, 12.95], [10.52, 7.81, 14.3], [12.85, 5.91, 15.64], [10.52, 6.87, 16.98], [12.85, 7.83, 18.32], [10.51, 5.94, 19.66], [12.84, 6.92, 21.0], [10.51, 7.88, 22.3], [1.17, 2.16, 7.57]], "top_of_the_easiest_route_A": [[1.17, 1.59, 0.67], [3.5, 0.16, 23.69], [5.84, 1.59, 0.67], [8.18, 0.16, 23.69], [5.84, 4.45, 0.67], [8.18, 3.02, 23.69], [5.84, 7.32, 0.67], [8.18, 5.88, 23.69], [10.52, 4.45, 0.67], [12.85, 3.02, 23.69], [10.52, 7.32, 0.67], [12.85, 5.88, 23.69], [3.51, 0.74, 2.06], [1.17, 2.67, 3.39], [3.53, 1.66, 4.66], [1.2, 0.73, 6.04], [3.72, 2.51, 7.27], [3.66, 1.94, 10.24], [1.22, 0.99, 8.84], [1.19, 3.14, 11.46], [3.53, 1.19, 12.93], [1.17, 2.17, 14.23], [3.5, 0.25, 15.61], [1.16, 1.2, 16.94], [3.5, 2.15, 18.3], [1.16, 0.25, 19.64], [3.5, 1.21, 20.99], [1.16, 2.16, 22.29], [8.2, 0.75, 2.06], [5.86, 2.64, 3.36], [8.22, 1.69, 4.73], [5.88, 0.75, 5.99], [8.27, 2.79, 7.47], [6.02, 1.55, 8.76], [8.28, 2.14, 10.24], [5.84, 3.09, 11.6], [8.2, 1.21, 12.91], [5.84, 2.14, 14.27], [8.18, 0.24, 15.61], [5.84, 1.2, 16.94], [8.17, 2.15, 18.3], [5.83, 0.25, 19.64], [8.17, 1.21, 20.99], [5.84, 2.17, 22.29], [8.19, 3.61, 2.07], [5.83, 5.51, 3.37], [8.2, 4.54, 4.71], [5.91, 3.59, 6.0], [7.95, 5.62, 7.35], [5.7, 4.2, 8.78], [7.88, 4.89, 10.39], [5.76, 5.98, 11.64], [8.18, 4.04, 12.99], [5.81, 5.01, 14.29], [8.17, 3.1, 15.62], [5.83, 4.07, 16.95], [8.17, 5.02, 18.3], [5.83, 3.11, 19.64], [8.17, 4.08, 20.99], [5.84, 5.03, 22.3], [8.18, 6.46, 2.07], [5.84, 8.38, 3.37], [8.18, 7.39, 4.7], [5.76, 6.43, 6.03], [8.18, 8.37, 7.43], [5.74, 6.9, 8.85], [8.15, 7.69, 10.24], [5.87, 8.82, 11.57], [8.14, 6.91, 12.95], [5.83, 7.89, 14.27], [8.16, 5.97, 15.63], [5.83, 6.93, 16.96], [8.17, 7.88, 18.3], [5.83, 5.97, 19.65], [8.17, 6.94, 20.99], [5.84, 7.89, 22.29], [12.84, 3.61, 2.08], [10.52, 5.52, 3.39], [12.82, 4.54, 4.77], [10.55, 3.64, 6.2], [12.7, 5.52, 7.5], [10.0, 5.17, 8.9], [12.76, 5.02, 10.3], [10.45, 6.05, 11.61], [12.82, 4.05, 12.91], [10.5, 5.01, 14.28], [12.84, 3.11, 15.6], [10.51, 4.06, 16.96], [12.84, 5.01, 18.31], [10.51, 3.11, 19.64], [12.84, 4.08, 20.99], [10.51, 5.03, 22.29], [12.85, 6.48, 2.08], [10.53, 8.36, 3.36], [12.84, 7.41, 4.74], [10.48, 6.52, 6.07], [12.92, 8.49, 7.41], [10.6, 7.59, 8.77], [12.89, 7.89, 10.28], [10.53, 8.84, 11.6], [12.84, 6.94, 12.94], [10.51, 7.86, 14.28], [12.83, 5.97, 15.63], [10.5, 6.93, 16.96], [12.84, 7.88, 18.31], [10.5, 5.97, 19.65], [12.84, 6.94, 20.99], [10.51, 7.89, 22.29], [2.06, 3.3, 8.86]]}, "notes_on_the_results": {"doubts": ["For Si in place of Ta, with one Ta vacancy, at the boundary: at its highest point in either direction the two sides have sheared by 0.6 Å, which one defect couldn't do to a wide boundary, so that barrier may depend on the cell's width."]}, "run_times": ["search for forms and paths on the learned potential PET-MAD, 47 runs (107 to 129 atoms): 1 to 1,740 s each on 8 vCPUs (AMD EPYC, Intel Xeon).", "search for forms and paths on the learned potential PET-MAD, 2 runs (107 to 109 atoms): 1,529 to 2,531 s each on 16 vCPUs (AMD EPYC).", "force constants on the learned potential PET-MAD, from which DFT's optimiser starts, 27 runs (107 to 109 atoms): 30 to 155 s each on 8 vCPUs (AMD EPYC, Intel Xeon).", "r²SCAN relaxations of forms, paths and saddles in the DFT code, 37 runs (107 to 109 atoms): 13 to 237 s each on one H100.", "r²SCAN single point, with a search for lower electronic states, in the DFT code, 25 runs (107 to 109 atoms): 1,571 to 3,912 s each on 8 vCPUs (AMD EPYC, AMD EPYC 9755).", "PBEsol stresses of the perfect crystal, for its lattice, in the DFT code (1 atoms): 38 s on 16 vCPUs (Intel Xeon).", "PBEsol single point, with a search for lower electronic states, in the DFT code, 11 runs (107 to 109 atoms): 811 to 2,466 s each on 8 vCPUs (AMD EPYC 9755, Intel Xeon).", "RPBE stresses of the perfect crystal, for its lattice, in the DFT code (1 atoms): 9 s on 16 vCPUs (Intel Xeon).", "RPBE single point, with a search for lower electronic states, in the DFT code, 11 runs (107 to 109 atoms): 1,266 to 1,867 s each on 8 vCPUs (AMD EPYC 9755, Intel Xeon).", "r²SCAN relaxations of forms, paths and saddles in the DFT code, 26 runs (127 to 129 atoms): 323 to 9,188 s each on 8 vCPUs (AMD EPYC 9755).", "r²SCAN single point, with a search for lower electronic states, in the DFT code, 8 runs (127 to 129 atoms): 43 to 65 s each on one H100.", "PBEsol single point, with a search for lower electronic states, in the DFT code, 6 runs (127 to 129 atoms): 15 to 18 s each on one H100.", "RPBE single point, with a search for lower electronic states, in the DFT code, 6 runs (127 to 129 atoms): 16 to 27 s each on one H100.", "r²SCAN single point, with a search for lower electronic states, in the DFT code (128 atoms): 503 s on 16 vCPUs (Intel Xeon)."]}